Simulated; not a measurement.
{"formula": "ScAuSn", "space_group": "F-43m", "property": "point defect", "of": {"defect": "Zr on Sc's site"}, "method": {"name": "DD-RSH-CAM supercell at one k-point, with the atoms held where r²SCAN left them after a search in PBEsol, and corrected for its size", "program": "VASP 6.6.1, with our DFT code for the band gap and the permittivities, and pydefect 0.10.1 for the correction", "known_error": "Seventeen donors' levels were 0.19 eV from measured ones on average, but the six deeper than 0.1 eV were 0.4 off and the worst 1.7."}, "notes": ["Charges from +1 to −1 were calculated, in a supercell of 48 atoms whose images lie 11.2 Å apart. There, at one mean-value k-point, away from Γ, VASP relaxed ten defect structures with PBEsol, and then, with r²SCAN, the best at each charge that the defect held. A relaxation stops, often at its first step in the second functional, once it is predicted to gain under 4 meV more in the first or 8 meV in the second, and that gain is counted. One that runs out of steps may have up to 50 meV left. The size correction (after Kumagai and Oba) uses a static permittivity of 19.9.", "Only the nearest neighbours are listed, so longer bonds may be left out.", "The remaining notes are on the crystal's structure and ground state.", "In an intermetallic compound, boride, carbide or silicide of a transition metal, the gap in r²SCAN can be too wide as well as too narrow.", "With spin–orbit coupling a gap in r²SCAN is usually too narrow, so it needn't be nearer the real one than the gap without."], "caution": "Some of these results are doubtful; see the notes after them.", "structure": {"cell": {"a": 6.464}, "sites": [["Sc", "4a", 0, 0, 0], ["Au", "4c", 0.25, 0.25, 0.25], ["Sn", "4b", 0.5, 0.5, 0.5]], "relaxed_in": "r²SCAN", "starting_structure": "a measured one from the Crystallography Open Database"}, "values": {"host_band_gap_eV": 0.12}, "ground_state": {"method": "r²SCAN", "program": "our DFT code", "energy_above_hull_meV_per_atom": 0, "magnetic_order": "none"}, "notes_on_the_results": {"notes": ["VASP then ran DD-RSH-CAM on two of the defect's structures and on the perfect cell, with the atoms held. Those are the states that were stable in r²SCAN or might become so, with any other spin that lay lowest in PBEsol but that neither of the two could hold, and the hybrid hasn't tested any other charge. The valence-band top is the perfect cell's highest level, moved by r²SCAN's step from its k-point to the true top, and the gap of 0.1 eV is DD-RSH-CAM's by our DFT code. These values leave out spin–orbit coupling, which narrows the ground state's gap by 0.14 eV. DD-RSH-CAM's share of exact exchange falls from 100% at short range to 6% at long range, which is the inverse of the crystal's electronic permittivity, and is half way between at 0.4 Å. Where a band edge is made of d levels whose shell isn't full, DD-RSH-CAM's gap can be far too wide: by 1 to 3 eV in the monoxides from MnO to NiO (Liu et al., 2020, J. Phys.: Condens. Matter 32, 015502). In our tests it is 0.7 eV too wide in TiO₂, whose shell is empty, and in LiCoO₂, whose cobalt has no moment, it is 6.5 eV where HSE06 gives 4.2.", "A carrier that is widely spread in r²SCAN isn't shown to be localised in the hybrid. In so small a cell its exchange with itself and the size correction then make its level too deep, so that isn't settled.", "As the Fermi level rises through the gap, the defect's charge goes from +1 to 0. (+1/0) isn't settled, and came out 0.01 eV above the valence-band top and 0.11 eV below the conduction-band bottom. No negative state was found to be stable in the gap.", "Counting from the valence-band top, the study from r²SCAN's energies, in HSE06's gap of 0.3 eV, has (+1/0) shallow, about 0.018 eV from the conduction-band bottom by a hydrogen-like model.", "At a charge of +1, it has 4 Au at 2.79 Å and 6 Sn at 3.24 Å, where Sc had 4 Au at 2.80 Å and 6 Sn at 3.23 Å. At a charge of 0, with one unpaired electron, it has 4 Au at 2.79 Å and 6 Sn at 3.24 Å, where Sc had 4 Au at 2.80 Å and 6 Sn at 3.23 Å.", "Where Zr has a partly filled d or f shell, its levels are less sure, since its structures and spins come from semilocal functionals, and a hybrid too can misplace such a shell. At a charge of −1 the extra electrons spread widely from each of the search's usual starting structures that settled in PBEsol, whose conduction band lies too low. So four distorted starting structures were relaxed again at a k-point where that band lies 0.54 eV higher. None gave a settled structure with those electrons localised in the gap. A DX centre isn't ruled out."]}, "run_times": {"this_property": ["Our DFT code, r²SCAN DFPT permittivity and Born charges with their ground state (3 atoms, 7×7×7 k-mesh, further k-points of its own for the field's response): 13 s on 4 vCPUs (AMD EPYC).", "Our DFT code, RPA@r²SCAN dielectric matrix at one q-point with its ground state (3 atoms, 2×2×2 k-mesh, 606 empty bands, 150 eV screening cutoff): 5 s on 4 vCPUs (AMD EPYC).", "Our DFT code, DD-RSH-CAM single point (3 atoms, 6×6×6 k-mesh): 14 s on 16 vCPUs (AMD EPYC).", "Our DFT code, DD-RSH-CAM's screened stand-in single point with band energies (3 atoms, 6×6×6 k-mesh, bands at 1 k-point): 19 s on 16 vCPUs (AMD EPYC).", "Our DFT code, r²SCAN single point (3 atoms, 5×5×5 k-mesh): 7 s on 4 vCPUs (AMD EPYC).", "Our DFT code, HSE06 single point with band energies (3 atoms, 6×6×6 k-mesh, bands at 1 k-point): 11 s on 16 vCPUs (AMD EPYC).", "Our DFT code, r²SCAN single point with band energies (3 atoms, 7×7×7 k-mesh, bands at 4 k-points): 8 s on 4 vCPUs (AMD EPYC).", "Our DFT code, r²SCAN DFPT Γ-point phonons, permittivity and Born charges with their ground state (3 atoms, 7×7×7 k-mesh, further k-points of its own for the field's response): 19 s on 4 vCPUs (AMD EPYC).", "pydefect, finite-size charge corrections, 10 runs: 2 to 3 s each on 4 vCPUs (AMD EPYC), summing to 21 s.", "Its runs, timed or not, include those on the perfect crystal, and the semilocal search for the defect's structures."]}}